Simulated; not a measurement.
{"formula": "LaYIn", "space_group": "P6_3/mmc", "property": "plasma frequency and Fermi velocity", "method": {"name": "r²SCAN", "program": "The DFT code and BoltzTraP2 26.3.1", "known_error": "In our tests on 28 metals, its plasma frequencies missed the measured ones by 13% in the median and were mostly too high, most of all in the magnets Fe and FeSn, at 1.7 and 2.6 times the measured."}, "notes": ["BoltzTraP2 interpolated the bands from 3952 irreducible k-points. The sums over the Fermi surface are at 300 K, without spin–orbit coupling. The plasma frequency is Drude's, unscreened. All electrons are taken to have one mean free path λ, which isn't calculated. Correlations that make electrons heavier are left out.", "These are the figures of the magnetic order that is given, and can change much with that order."], "caution": "The crystal's structure or ground state is in some doubt; see the notes after the results.", "structure": {"cell": {"a": 5.533, "c": 6.944}, "sites": [["La", "2a", 0, 0, 0], ["Y", "2c", "1/3", "2/3", 0.25], ["In", "2d", "1/3", "2/3", 0.75]], "relaxed_in": "r²SCAN", "starting_structure": "a calculated one from the Alexandria database"}, "values": {"plasma_frequency_eV": 2.97, "rms_fermi_velocity_1e5_m_per_s": 3.28, "resistivity_times_mean_free_path_1e-16_ohm_m2": 19.6, "lowest_plasma_frequency_eV": 2.7, "highest_plasma_frequency_eV": 3.46, "resistivity_times_mean_free_path_along_best_axis_1e-16_ohm_m2": 14.3, "resistivity_times_mean_free_path_along_worst_axis_1e-16_ohm_m2": 24.1, "spin_polarisation_of_current_percent": 39}, "ground_state": {"method": "r²SCAN", "program": "dft", "energy_above_hull_meV_per_atom": 26, "magnetic_order": "ferromagnetic"}, "notes_on_the_results": {"notes": ["The plasma frequency is 2.70 eV in the ab plane and 3.46 along c, with a root mean square of 2.97.", "The resistivity times λ is 24.1 × 10⁻¹⁶ Ω m² in the ab plane and 14.3 along c, with a harmonic mean of 19.6.", "The mean plasma frequency is 2.47 eV for the majority spin and 1.65 eV for the minority spin, which add in squares. In these sums the two spins have 0.74 and 0.23 states per eV and atom, with root-mean-square velocities of 3.12 and 3.75 × 10⁵ m/s. With one relaxation time, the current's spin polarisation is 39%, in favour of the majority spin.", "The remaining notes are on the crystal's structure and ground state.", "DFT often gives a metal weak moments that the real one lacks, so this one's may not be real."]}, "run_times": {"this_property": ["r²SCAN single point with band energies, 14 runs (6 atoms, 700 k-points, spin-polarised): from 12 s (bands at 48 k-points) to 39 s (bands at 1,317 k-points) on 16 vCPUs (AMD EPYC), summing to 5.7 min.", "BoltzTraP2, band interpolation and Boltzmann transport, 5 runs (6 atoms, 12 bands): from 5 s (48 irreducible k-points) to 24 s (1,512 irreducible k-points) on 4 vCPUs (AMD EPYC), summing to 53 s.", "BoltzTraP2, band interpolation and Boltzmann transport (6 atoms, 12 bands, 3,952 irreducible k-points): 1.7 min on 32 vCPUs (AMD EPYC).", "Together these used 2.5 vCPU-hours."]}}